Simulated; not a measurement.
{"formula": "Sc4AuGa3", "space_group": "Pmm2", "property": "Mössbauer parameters", "of": {"nucleus": "197Au"}, "method": {"name": "r²SCAN", "program": "dft", "known_error": "Those of linear gold(I) were 11 to 38% too small, and those of square-planar gold(III) up to 1.9 mm/s off, most of all where the measured one is near zero. These runs use the DFT code's usual PAW data, as the ground state did."}, "notes": ["The hyperfine field rests on the calculated magnetic order, leaves out its orbital and dipolar parts, which can be as large, and isn't given as a value. It has hardly been tested at this nucleus, and may be several times off.", "Spin–orbit coupling is left out, which can move the gradients at and beside Au. In our tests it moved some heavy elements' by next to nothing, and Bi's in Bi₂Se₃ by over half.", "The gradients are those of the magnetic state, whose order, uneven filling of the orbitals or slight distortion can give a site a gradient or an asymmetry that the structure's symmetry forbids.", "The line was fitted to shifts from −1.47 to +2.45 mm/s, so one outside that range may be further off."], "caution": "The crystal's structure or ground state is in some doubt; see the notes after the results.", "values": {"sites": {"Au": {"isomer_shift_mm_per_s": null, "quadrupole_splitting_mm_per_s": 2.59, "Vzz_1e21_V_per_m2": 24.0, "asymmetry": 0.32, "Vzz_axis": "along a", "contact_hyperfine_field_T": null}}}, "structure": {"cell": {"a": 3.624, "b": 4.158, "c": 10.488}, "sites": [["Sc", "1a", 0, 0, 0], ["Sc", "1b", 0, 0.5, 0.2957], ["Sc", "1c", 0.5, 0, 0.5052], ["Sc", "1d", 0.5, 0.5, 0.7921], ["Au", "1a", 0, 0, 0.7307], ["Ga", "1b", 0, 0.5, 0.5634], ["Ga", "1c", 0.5, 0, 0.2257], ["Ga", "1d", 0.5, 0.5, 0.0708]], "relaxed_in": "r²SCAN", "starting_structure": "a calculated one from the Alexandria database"}, "ground_state": {"method": "r²SCAN", "program": "dft", "energy_above_hull_meV_per_atom": 17, "magnetic_order": "ferromagnetic", "kind_of_order_is_decided_in_this_method": false}, "notes_on_the_results": {"notes": ["The parameters are for atoms at rest. Velocities are for the γ ray of 77.3 keV. The splitting has the sign of eQVzz, for the ground level's tabulated quadrupole moment Q of +547 mb (Stone, IAEA, INDC(NDS)-0833, 2021).", "At Au the isomer shift comes out as +6.57 mm/s.", "At Au the calculation gives a contact hyperfine field of +0.5 T, counted as positive along the crystal's net spin moment.", "By Löwdin's projections in the DFT code, Au's d orbitals hold 9.52 electrons, and dxy + dx²−y² − (dxz + dyz)/2 − dz² is −0.04, with z along the axis of Vzz. These counts move charge from anions to cations, so they compare only between sites with like neighbours, and to about 0.03 electron. A positive imbalance makes Vzz more positive, but uneven p orbitals, which aren't counted, often outweigh it.", "The isomer shift is against a source in Pt, from the density at the nucleus by a straight line that is fitted to the measured shifts of 12 sites. It misses those by nearly a fifth of their range, so the shift isn't given as a value.", "The remaining notes are on the crystal's structure and ground state.", "The magnetic order is undecided, since the lowest states are too close to rank with confidence. DFT often gives a metal weak moments that the real one lacks, so this one's may not be real."]}, "run_times": {"this_property": ["r²SCAN single point with electric field gradients (8 atoms, 2,520 k-points, spin-polarised): 5.5 min on 16 vCPUs (Intel Xeon).", "r²SCAN single point with electric field gradients on a coarser k-mesh as a check (8 atoms, 1,144 k-points, spin-polarised): 8.6 min on 4 vCPUs (Intel Xeon).", "r²SCAN single point (8 atoms, 560 k-points, spin-polarised): 29 s on 16 vCPUs (AMD EPYC).", "Together these used 2.2 vCPU-hours."]}}